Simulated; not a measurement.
{"formula": "LaRhGe2", "space_group": "Immm", "property": "optical response and colour of a metal", "method": {"name": "r²SCAN", "program": "dft", "known_error": "In our tests on 21 metals, its reflectance near 633 nm missed the measured one by 4 percentage points in the median, but by 19 to 28 in copper, TiN and AuAl₂, and in an earlier test by 38 in VN."}, "notes": ["The spectrum is that of independent particles, without local fields or spin–orbit coupling. The free electrons' damping isn't calculated, but taken as 0.1 eV. The transitions between bands are smeared by 0.1 eV, and their lifetimes, which would smooth peaks and dips, are left out.", "A reflectance is a flat surface's at normal incidence, and the colour is that of its mirror reflection in daylight. They and ε are means over polarisations. The film is free-standing and has that mean ε, and the sunlight is AM1.5G. The sphere is far smaller than the wavelength, and a value for a range is a mean over photon energy.", "r²SCAN misplaces the f levels of La, so the transitions from or to them are unreliable.", "The lowest plasmon is taken as the first energy at which ε₁ rises through zero with an ε₂ under 2, or under 5 if that zero is sharp. The strongest peak of energy loss can lie far higher. Over 8 eV ε₁ often grazes zero, so the plasmon can be many eV wide, and another zero could have counted. Its energy hasn't been tested against measurement."], "values": {"unscreened_plasma_energy_of_free_electrons_eV": 2.85, "least_unscreened_plasma_energy_over_polarisations_eV": 1.58, "polarisation_of_plasmon_and_onset": "along a", "lowest_plasmon_eV": 14.96, "interband_onset_eV": null, "reflectance_percent": {"450 nm": 44, "550 nm": 48, "633 nm": 46, "650 nm": 46}, "permittivity_at_633_nm": {"ε1": 6.2, "ε2": 16}, "interband_ε2": {"0.5 eV": 45, "0.75 eV": 36, "1 eV": 28, "1.25 eV": 22, "1.5 eV": 20, "2 eV": 17, "3 eV": 14, "5 eV": 12}, "colour_CIELAB": {"L*": 74, "a*": -3, "b*": 3, "C*": 4}, "sunlight_absorbed_by_an_opaque_piece_percent": 49, "daylight_through_a_10_nm_film_percent": 26, "width_of_hyperbolic_range_eV": 0.0, "absorption_of_a_small_sphere_in_water_um2_per_um3": {"400 to 700 nm": 14, "700 to 1350 nm": 6.4}, "mean_interband_ε2_from_800_to_2500_nm": 29}, "structure": {"cell": {"a": 4.446, "b": 9.048, "c": 16.286}, "sites": [["La", "4g", 0, 0.24, 0], ["La", "4i", 0, 0, 0.2085], ["Rh", "8l", 0, 0.2452, 0.3524], ["Ge", "4i", 0, 0, 0.4213], ["Ge", "4j", 0.5, 0, 0.0771], ["Ge", "8l", 0, 0.3455, 0.1958]], "relaxed_in": "r²SCAN", "starting_structure": "a calculated one from the Alexandria database"}, "ground_state": {"method": "r²SCAN", "program": "dft", "energy_above_hull_meV_per_atom": 41, "magnetic_order": "none"}, "notes_on_the_results": {"notes": ["The free electrons' plasma energy is 2.85 eV (4.3 along a, 1.6 along b and 1.8 along c). The plasmon is given for light polarised along a, where the crystal conducts best. That polarisation's ε₁ first rises through zero at 1.22 eV, but with an ε₂ of 14 that is too damped to count as a plasmon. The lowest zero that is sharp, or has little loss, is the plasmon at 14.96 eV.", "For light polarised along a, the ε₂ of the transitions between bands is already over 1 at 0.3 eV, the lowest energy that is looked at, so no onset is given. A clear window, in which it stays under 1 just above the plasmon, is looked for only where the plasmon lies under 5 eV.", "At 633 nm, by axis, ε is 6.2 + 10i along a, 11 + 22i along b and 1.3 + 17i along c. Depending on the polarisation, it reflects 36% along a, 50% along b and 50% along c, a contrast of 14 points.", "The absorption of a small sphere of it in water has no strong, clear peak between 0.5 and 5 eV, but rises to 44 μm² per μm³ by 5 eV. The sphere's plasmon needs ε₁ near −3.5 and a small ε₂.", "From 0.3 eV, the lowest energy that is looked at, to 1.22 eV, ε₁ is negative for one polarisation and positive for another, and that is the widest of several such stretches. But to count as hyperbolic it has to be larger in size than ε₂ in both, and no such range is 0.05 eV wide. Within that stretch it comes nearest at 0.30 eV, where ε is −165 + 118i along a, 34 + 77i along b and 30 + 80i along c.", "The remaining notes are on the crystal's structure and ground state.", "The crystal lies 41 meV per atom above another structure of this formula, one from the Materials Project in space group Cmcm."]}, "run_times": {"this_property": ["r²SCAN single point with independent-particle optics (16 atoms, 192 k-points, 96-point k-mesh for the optics, 276 bands, k·p interpolation between the k-points): 2.3 min on 16 vCPUs (Intel Xeon)."]}}